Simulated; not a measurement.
{"formula": "K7N12Cl", "space_group": "R-3", "property": "band gap", "method": {"name": "HSE06, without phonons or spin–orbit coupling", "program": "dft", "known_error": "We have no test on such magnets, and in our tests on 44 magnetic insulators of 3d metals HSE06 missed the measured gap by 0.7 eV on average."}, "notes": ["The least direct gap is taken within one spin.", "HSE06's band edges were sought on its k-mesh, at points where the ground state's bands lie at or near their edges, and where its own levels pointed to a narrower gap. So a place that symmetry doesn't fix is usually taken from those bands, and is only rough.", "Coordinates of k are in the reciprocal axes of the conventional cell.", "The remaining notes are on the crystal's structure and ground state.", "r²SCAN can give a metal moments that are too large, or that the real one lacks, and can choose the wrong order."], "caution": "The crystal's structure or ground state is in some doubt; see the notes after the results.", "values": {"band_gap_eV": 1.03, "gap_type": "indirect", "valence_top_at": "near k = (0, 0, 0.5)", "conduction_bottom_at": "near k = (0, 0, 0.96)", "least_direct_gap_eV": 1.08, "least_direct_gap_at": "near k = (0, 0, 0.79)", "sizes_of_the_largest_moments_within_atomic_spheres_μB": {"N": 0.16}}, "structure": {"cell": {"a": 11.463, "c": 11.065}, "sites": [["K", "3a", 0, 0, 0], ["K", "18f", 0.0631, 0.2466, 0.6487], ["N", "18f", 0.0103, 0.2379, 0.1381], ["N", "18f", 0.0806, 0.2253, 0.207], ["Cl", "3b", 0, 0, 0.5]], "relaxed_in": "r²SCAN", "starting_structure": "a calculated one from the Alexandria database"}, "ground_state": {"method": "r²SCAN", "program": "dft", "energy_above_hull_meV_per_atom": 44, "band_gap_eV": 0.0, "magnetic_order": "ferromagnetic", "kind_of_order_is_decided_in_this_method": false}, "notes_on_the_results": {"notes": ["At their nearest, the two edges' k-points lie 0.26 Å⁻¹ apart.", "Both edges belong to the majority spin.", "The structure was relaxed as a metal's, since r²SCAN leaves it no gap.", "The remaining notes are on the crystal's structure and ground state.", "The magnetic order is undecided, since the lowest states are too close to rank with confidence."]}, "run_times": {"this_property": ["HSE06 single point with band energies, 2 runs (20 atoms, 54 k-points, spin-polarised): 3.4 min (bands at 6 k-points) and 4.9 min (bands at 10 k-points) on 16 vCPUs (Intel Xeon)."]}}